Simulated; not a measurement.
{"formula": "FeCo4Ga5", "space_group": "P4/mmm", "property": "relaxed structure and formation energy", "method": {"name": "r²SCAN", "program": "dft", "known_error": "On magnetic metals in our tests, it missed measured formation enthalpies by 0.08 eV per atom and volumes by 2% on average. Its competing phases and elements may have used one too. Put on one zero, their energies agreed within 0.13 meV per atom in nine of ten, but about one magnetic run in fifty ended in another state."}, "notes": ["A learned potential took the relaxation's first steps, and DFT finished it. No distortion of lower symmetry was looked for, except any that an order of spins or orbitals brings, so the crystal may be unstable against one.", "The hull is built from a list of measured and predicted phases of these elements, in the same method. Most of those were relaxed by a learned potential and then loosely by DFT, which in a few left the potential's cell as it was.", "In our tests the cohesive energies of 22 transition metals missed by 0.4 eV per atom on average, and a compound carries its elements' errors in proportion.", "The states at the Fermi level are averaged over about 0.1 eV.", "A label such as Co1 counts that element's sites, in the structure's order.", "The formation energy is relative to ferromagnetic bcc Fe, ferromagnetic fcc Co (lower in r²SCAN than its usual form) and α-Ga.", "Our list of phases has no other structure of this formula, so none was compared.", "r²SCAN puts the magnetic metals Cr, Fe and Co too low in energy beside many of their compounds, so one that has been made can seem unstable, most of all where that element is among its competing phases. In our tests, the formation energies of CoSb, Co₂P, Zr₂Co, HfCo₂, FeGe, FeSi and Cr₃Si lay about 0.1 to 0.2 eV per atom above measured ones, but those of Pt's alloys with Cr or Fe (CrPt₃, FePt, FePt₃ and Fe₃Pt) lay about as far below.", "r²SCAN can give a metal moments that are too large, or that the real one lacks, and can choose the wrong order."], "structure": {"cell": {"a": 2.808, "c": 15.094}, "sites": [["Fe", "1a", 0, 0, 0], ["Co", "2g", 0, 0, 0.2074], ["Co", "2g", 0, 0, 0.4025], ["Ga", "1d", 0.5, 0.5, 0.5], ["Ga", "2h", 0.5, 0.5, 0.1084], ["Ga", "2h", 0.5, 0.5, 0.3043]], "relaxed_in": "r²SCAN", "before_relaxation": {"source": "a calculated one from the Alexandria database", "space_group": "P4/mmm", "cell": {"a": 2.885, "c": 14.37}, "sites": [["Fe", "1a", 0, 0, 0], ["Co", "2g", 0, 0, 0.2015], ["Co", "2g", 0, 0, 0.4005], ["Ga", "1d", 0.5, 0.5, 0.5], ["Ga", "2h", 0.5, 0.5, 0.099], ["Ga", "2h", 0.5, 0.5, 0.2997]]}}, "values": {"formation_energy_eV_per_atom": -0.148, "energy_above_hull_meV_per_atom": 75, "cohesive_energy_eV_per_atom": 3.92, "band_gap_eV": 0.0, "states_at_fermi_level_per_eV_per_atom": 0.23, "unenhanced_sommerfeld_coefficient_mJ_per_K2_per_mol_of_atoms": 0.53, "density_g_per_cm3": 8.93, "volume_Å3_per_atom": 11.9, "magnetic_order": "ferrimagnetic", "kind_of_order_is_decided_in_this_method": true, "net_moment_μB_per_formula_unit": 0.03, "dimensions_of_bonding": 3, "is_polar": false, "nearest_neighbours_Å": {"Co–Ga": 2.47, "Fe–Ga": 2.57}, "neighbours": {"Fe": "8 Ga at 2.57 Å and 4 Fe at 2.81 Å", "Co1": "8 Ga (4 at 2.47 and 4 at 2.48 Å) and 4 Co at 2.81 Å", "Co2": "8 Ga (4 at 2.47 and 4 at 2.48 Å) and 4 Co at 2.81 Å", "Ga1": "8 Co at 2.47 Å and 4 Ga at 2.81 Å", "Ga2": "4 Co at 2.48 Å, 4 Fe at 2.57 Å and 4 Ga at 2.81 Å", "Ga3": "8 Co (4 at 2.47 and 4 at 2.48 Å) and 4 Ga at 2.81 Å"}, "shortest_distances_of_other_pairs_Å": {"Fe–Co": 3.13}, "lowest_mixture_of_other_formulas": [{"formula": "CoGa2", "space_group": "P4/mmm", "share_of_atoms": 0.6, "formation_energy_eV_per_atom": -0.204, "structure_is_by_analogy": true}, {"formula": "Co2FeGa", "space_group": "Fm-3m", "share_of_atoms": 0.4, "formation_energy_eV_per_atom": -0.252, "structure_is_from": "the Materials Project"}], "energy_above_that_mixture_meV_per_atom": 75}, "notes_on_the_results": {"notes": ["Its electrons could fill whole bands, but these overlap the next by at least 1.15 eV."]}, "run_times": {"relaxation_and_ground_state": ["The learned potential PET-OMat, first guess at the structure, which DFT may not use (10 atoms): 13 s on 4 vCPUs (Intel Xeon).", "r²SCAN single point, 19 runs: from 8 s (10 atoms, 324 k-points, light settings) to 71 s (20 atoms, 392 k-points, spin-polarised) on 4 vCPUs, summing to 10 min.", "r²SCAN relaxation, 5 runs (spin-polarised): from 44 s (20 atoms, 196 k-points, 5 steps) to 2.1 min (20 atoms, 196 k-points, 6 steps) on 4 vCPUs, summing to 6.8 min.", "r²SCAN relaxation (20 atoms, 196 k-points, spin-polarised, 5 steps): 28 s on 16 vCPUs (AMD EPYC).", "r²SCAN single point, with its SCF unconverged, 2 runs (20 atoms, spin-polarised, light settings): 6.9 min (196 k-points) and 12 min (200 k-points) on 4 vCPUs (Intel Xeon).", "r²SCAN single point, 2 runs (20 atoms, spin-polarised, light settings): 55 s (200 k-points) and 62 s (196 k-points) on one H100 GPU.", "r²SCAN single point with band energies (20 atoms, 392 k-points, bands at 111 k-points, spin-polarised): 1.8 min on 4 vCPUs (AMD EPYC 9R45).", "Together these used 2.7 vCPU-hours and 2.0 min of an H100."]}}